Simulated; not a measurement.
{"formula": "TbO2", "space_group": "Fm-3m", "property": "relaxed structure and ground state", "method": {"name": "RPBE", "program": "dft", "in_general": "The crystal is relaxed with density functional theory in a plane-wave PAW code, using RPBE, a GGA functional, with spin. DFT starts from a learned potential's guess (PET-MAD or PET-OMat) where that lies near the starting structure, and from the starting structure too where the guess goes far. A few collinear magnetic orders are tried wherever a moment survives, and the relaxation keeps the starting symmetry unless such an order lowers it. All this is at 0 K, for perfectly ordered crystals, without zero-point energy, spin–orbit coupling, a Hubbard U or long-range dispersion forces.", "caveats": ["Its ground states have the 4f electrons of Tb in the valence, without multiplets, so a moment is a spin moment alone."]}, "structure": {"cell": {"a": 5.367}, "sites": [["Tb", "4a", 0, 0, 0], ["O", "8c", 0.25, 0.25, 0.25]], "relaxed_in": "RPBE", "starting_structure": "a calculated one from the Materials Project", "before_relaxation": {"space_group": "Fm-3m", "cell": {"a": 5.472}, "sites": [["Tb", "4a", 0, 0, 0], ["O", "8c", 0.25, 0.25, 0.25]]}}, "values": {"volume_Å3_per_atom": 12.88, "density_g_per_cm3": 8.2, "formation_energy_eV_per_atom": -2.837, "band_gap_eV": 0.62, "least_direct_gap_eV": 0.66, "magnetic_order": "antiferromagnetic", "net_spin_moment_μB_per_formula_unit": 0.0, "largest_atomic_spin_moment_μB": 6.21}, "notes_on_the_results": {"notes": ["Relaxed TbO₂: space group Fm-3m, 3 atoms in the primitive cell, 12.88 Å³ per atom, 8.20 g/cm³", "Neighbours: Tb has 8 O at 2.32 Å [TbO₈ cube]. O has 4 Tb at 2.32 Å. The shortest Tb–Tb distance is 3.80 Å.", "Formation energy: −2.837 eV per atom, from hcp Tb (space group P6_3/mmc, antiferromagnetic in RPBE) and O₂ molecules.", "Tb's 4f electrons are in the valence, without spin–orbit coupling or multiplets, so its moment is a spin moment alone.", "Magnetism: antiferromagnetic, with no net moment. Spins are opposed in half of the Tb–Tb pairs at 3.80 Å and in all at 5.37 Å. The spins form alternating (111) layers, 3.1 Å apart. The moments within atomic spheres, whose radii are about 0.4 of each atom's shortest bond and so grow with it, are Tb ±6.21, O ±0.13 μB.", "This is the lowest state found from five collinear starts. On the structure relaxed from parallel spins, rougher runs with fewer k-points give the states these energies in meV per Tb, by the share of Tb–Tb pairs that are opposed: this order (half at 3.80 Å and all at 5.37 Å), −25; 2/3 at 3.80 Å and 1/3 at 5.37 Å, −21; 2/3 at 3.80 Å and none at 5.37 Å, −16.3; 1/3 at 3.80 Å and 1/3 at 5.37 Å, −11.4; parallel, 0. With each relaxed and with the full k-points, this state lies 25 meV per Tb below parallel spins. In the list, the state at −16.3 is a metal.", "This order strains the crystal by up to 0.3%, which is averaged out in the structure above.", "Band gap (RPBE): 0.62 eV, indirect. The least direct gap is 0.66 eV. That is in the zone of the magnetic cell, which is twice as large as the crystal's primitive cell and folds its bands."]}, "run_times": {"this_calculation": ["The learned potential PET-OMat, first guess at the structure, which DFT may not use (3 atoms): 10 s on 4 vCPUs (Intel Xeon).", "RPBE single point, 10 runs (spin-polarised): from 2 s (3 atoms, 6×6×6 k-mesh) to 11 s (12 atoms, 128 k-points, light settings) on 4 vCPUs (Intel Xeon), summing to 62 s.", "RPBE relaxation, 2 runs (spin-polarised): 10 s (3 atoms, 432 k-points, 5 steps) and 41 s (6 atoms, 500 k-points, 7 steps) on 4 vCPUs (Intel Xeon).", "RPBE single point with band energies, 3 runs (6 atoms, 500 k-points, spin-polarised): from 10 s (bands at 23 k-points) to 19 s (bands at 156 k-points) on 4 vCPUs (Intel Xeon), summing to 41 s.", "Together these used 11 vCPU-minutes."]}}